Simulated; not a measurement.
{"step": "MoO2Br2* + Si* → MoO2Br* + SiBr*", "covered_by": "Si*, 12 in the cell, or 8.9 a nm²", "face": "Mo₃Si(110)", "about": "Part of a network of reactions for the thermal atomic layer deposition of Mo3Si on itself. The slab was cut from the crystal at rev-vdW-DF2's lattice (a = 4.891 Å), and is 6.7 Å thick, with its lowest 44% of atoms held and Si outermost. In rev-vdW-DF2 it had the lowest surface energy of 15 endings of 5 low-index faces that aren't polar, each in its smallest cell, at chemical potentials midway between those of the film's equilibria with its two neighbouring solids. In rev-vdW-DF2's tests of this slab with Cl, CO and an adatom, a finer k-mesh than the energies' moved an energy of adsorption by up to 0.008 eV (0.5%), a wider cell (where the site was the same) by 0.005 eV (0.3%), and more held layers by 0.05 eV (3.1%), where the percentages are of those energies' mean size.", "method": "Plane-wave PAW DFT in our DFT code. rev-vdW-DF2 made the structures and vibrations, from starts that learned potentials proposed, and r²SCAN+rVV10, optB88-vdW and RPBE are single points on those structures. optB88-vdW is close kin to rev-vdW-DF2, so their agreement shows little. RPBE has no dispersion, so it binds large fragments too weakly, to the slab and to each other. A star marks what is adsorbed. Energies are electronic, with no zero-point energy unless they say so. PET-MAD ran with D3 dispersion. The slab is Mo48Si24, with its lowest 32 atoms held, in a cell of 1.35 nm² by 25 Å, with a dipole correction. Its k-mesh is 2×2 shifted for structures and 3×3 shifted for energies, which are extrapolated from a Gaussian smearing of 0.2 eV. Each energy had a search for lower electronic states. rev-vdW-DF2's also tested for a magnet, and the other methods have spin only where it found one. In a bond or a structure the slab's atoms are marked (s) and the layer's (l), and z is from the slab's highest atom under the layer alone. Atoms count as bonded within 1.22 times the sum of their covalent radii plus 0.1 Å, and hollows of different stacking aren't told apart. Wavenumbers are with the slab held still, so by the reduced mass the stretch of a bond to one of its atoms is too low, by up to about half where that atom is much the lighter. The layer is held still too, so the stretch of a heavy atom's bond to one of its light atoms can be several times too low. The layer serves as the surface. Its atoms stay near their places in the lowest arrangement found in which all touch the slab, and none of the slab's moves by over about 1.8 Å. Each energy is taken against that layer alone. Whatever the equation names is added to the whole layer. Whether such a layer would form, or last at a process's temperature, isn't tested here. Each reactant and product is at its lowest found, in a cell of its own with the whole layer.", "the_layer_alone_in_rev-vdW-DF2": {"copies_by_their_bonds": {"Si to 3 Mo and 2 Si": 6, "Si to 2 Mo and 2 Si": 4, "Si to 3 Mo and 1 Si": 2}, "contacts_of_bonding_length_between_copies": {"Si–Si": 9}}, "search": "The learned potential PET-MAD began 18 scans and 40 guesses with the bonds half made, and refined the lowest. DFT tried 1 of its lowest paths, and a lower one may exist. Moves between sites are taken to be faster than the step.", "known_errors": ["Against 15 barriers of small molecules on Ru, Rh, Ir and NiAl, derived from measurements (three are those of functionals that match molecular beams, one of them RPBE), the mean absolute error was 0.41 eV (46% of the mean size) in rev-vdW-DF2, 0.50 (55%) in r²SCAN+rVV10, 0.35 (39%) in optB88-vdW and 0.16 (18%) in RPBE. On average rev-vdW-DF2 put the 7 from the gas 0.56 eV (77%) too low, the 5 splittings on the surface 0.29 eV (31%) too low and the 3 recombinations 0.28 eV (22%) too high. In rev-vdW-DF2, 29 differences between them of over 0.2 eV (0.87 on average) were 58% off, and 86% had the right sign. So rev-vdW-DF2 missed our pass mark (0.2 eV and 25%, with differences under 50% off and 85% right in sign). RPBE met it. Trends between faces are barely tested. No measured case had a halogen, a precursor or a large ligand, or was on Mo or a silicide.", "In all 26 whole reactions that were checked against tabulated enthalpies (of metal halides, carbonyls and RuO₄), all four methods put the way from the gaseous precursor to the film too far uphill, by a mean 1.6 to 1.9 eV a molecule (47% to 57% of the mean size). Their spread doesn't show this error, and how it's shared among the steps is unknown.", "That check is of clean faces. Among spectators only two values were checked, water's binding among O on Ru and CO's barrier to burning among O on Rh (with 0.44 of a layer, against the measured 0.5), and the mean absolute error was 0.18 eV (20% of the mean size) in rev-vdW-DF2, 0.33 (37%) in r²SCAN+rVV10, 0.18 (21%) in optB88-vdW and 0.27 (30%) in RPBE. These are too few for a pass.", "A lower arrangement may exist. A fragment that is no step's reactant has seldom had such a start.", "Of 161 random states and tops on covered faces, a search twice as long from another seed found one lower by over 0.1 eV for 29 (18%), by 1.12 eV at most, and only a higher one for 25. It found one for 1 of the 2 that had none.", "In 14 random cases with no spin in the narrower cells, VASP's r²SCAN+rVV10 gave the saddles' heights over their two ends within 0.008 eV of this program's on average (1.0% of their mean size), and 0.04 eV at worst."], "outcome": "On the lowest proposed path DFT couldn't converge this step's saddle, so the barrier is only an estimate, which may be too high or too low. The top is no stationary point: DFT relaxed it with its reacting coordinates held where PET-MAD's path was highest, and with springs on any other bond within the adsorbate that was about to part. ", "top_above_the_reactants_eV": {"clean": {"rev-vdW-DF2": 1.0, "r²SCAN+rVV10": 0.94, "optB88-vdW": 1.01, "RPBE": 0.76}}, "in_rev-vdW-DF2": {"apart": {"MoO2Br2*": "Mo to 1 Mo and 4 Si; Br to 1 Mo; O to 2 Si; O to 1 Si", "Si*": "Si to 1 Mo and 3 Si"}, "at_the_top": {"bonds_to_the_slab_Å": {"Mo1–Si(l)": [2.5, 2.7, 2.75, 2.79], "Mo1–Si(s)": [2.65, 2.67], "Mo1–Mo(s)": [2.82, 2.85], "Br2–Si(l)": [2.39], "Br3–Si(l)": [2.48], "O4–Si(l)": [1.62], "O5–Si(l)": [1.61], "Si6–Si(l)": [2.34, 2.44, 2.57], "Si6–Si(s)": [2.44], "Si6–Mo(s)": [3.02]}, "own_bonds_Å": {"Mo1–Br2": 2.88, "Mo1–O4": 2.08, "Mo1–O5": 2.1, "Br3–Si6": 2.87}, "bader_charge_e": -2.56, "bader_charges_e": {"Mo1": 0.96, "Br2": -0.51, "Br3": -0.51, "O4": -1.35, "O5": -1.37, "Si6": 0.23}, "work_function_eV": {"the_layer_alone": 4.97, "with_it": 5.33}, "wavenumbers_cm-1": "54 58 65 70 131 136 154 171 193 202 213 214 295 308 382 429 711 743"}}, "notes": ["The equation's Si* is a further atom on the whole layer, which is often bound more weakly than the layer's own, and its coverage isn't the layer's. Handing the same piece to the layer's own atoms is another step, the plain splitting."], "doubts": ["Some of these results are doubtful; see the notes after them."], "notes_on_the_results": {"doubts": ["On PET-MAD 17 of 112 starts of MoO2Br2* on the clean face broke up, so it may split as it lands. Its state is only the lowest that stayed whole.", "The top moves an atom of the slab or the layer by 0.91 Å, so it doesn't simply lie on the face as that was cut."]}, "run_times": ["a search for a fragment's layers with the learned potential PET-MAD (104 atoms): 2,033 s on 16 vCPUs (AMD EPYC).", "anneals by molecular dynamics, and relaxations with a learned potential, and not DFT (84 atoms): 94 s on one shared H100.", "relaxations with a learned potential, and not DFT (84 atoms): 1 s on one shared H100.", "rev-vdW-DF2 relaxation of a slab in our DFT code, 5 runs (84 atoms): 54 to 101 s each on 16 vCPUs (AMD EPYC).", "rev-vdW-DF2 single point on a slab in our DFT code, with a search for lower electronic states, 4 runs (84 to 90 atoms): 22 to 727 s each on 16 vCPUs (AMD EPYC, Intel Xeon).", "a search for a fragment's poses with the learned potential PET-MAD (89 atoms): 867 s on 16 vCPUs (AMD EPYC).", "a search for a step's saddles with the learned potential PET-MAD (90 atoms): 1,322 s on 16 vCPUs (AMD EPYC).", "rev-vdW-DF2 search for a saddle and its ends in our DFT code, with the learned potential PET-MAD choosing the steps (90 atoms): 987 s on 16 vCPUs (Intel Xeon).", "r²SCAN+rVV10 single point on a slab in our DFT code, with a search for lower electronic states, 2 runs (84 to 90 atoms): 233 to 275 s each on 16 vCPUs (Intel Xeon).", "optB88-vdW single point on a slab in our DFT code, with a search for lower electronic states, 2 runs (84 to 90 atoms): 55 to 70 s each on 16 vCPUs (AMD EPYC, Intel Xeon).", "RPBE single point on a slab in our DFT code, with a search for lower electronic states, 2 runs (84 to 90 atoms): 61 to 102 s each on 16 vCPUs (Intel Xeon).", "rev-vdW-DF2 force constants of an adsorbate by finite differences in our DFT code (90 atoms): 831 s on 16 vCPUs (Intel Xeon)."]}